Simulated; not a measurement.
{"material": "amorphous Sn₆₄Si₂₄Ga₁₂ oxide", "family": "amorphous oxide semiconductors", "design": {"base": "Sn", "second": "Ga", "second_percent": 12, "third": "Si", "third_percent": 24, "fourth": null, "fourth_percent": 0}, "nominal_atomic_percent": {"Ga": 4.08, "O": 65.99, "Si": 8.16, "Sn": 21.77}, "method": "One cell of this glass, which learned potentials quenched from the melt and DFT then relaxed. One cell's values scatter about the glass's. Springs kept the hot anions from pairing. So fast a quench leaves more disorder than a real glass has, and the composition may really crystallise or unmix. VASP then calculated the cells in r²SCAN+rVV10 at one k-point, without spin. A cell counts as relaxed if no force is over 0.15 eV/Å. A learned potential proposes how the ions follow a strain or a field, and directions in which it slides are pinned. That can leave one cell's modulus a fifth too high. The moduli are Voigt's averages, an upper bound. Neighbours are counted within 1.32 times the cation's usual distance to its three nearest anions, and their means are over the cations. The mean bond length averages each kind of bond's median. The formation energy is from the elements' crystals and molecules, whose runs had their own cutoff and k-meshes, with no correction. The electrons' responses are plain r²SCAN's. ε∞ is from our DFT code, by perturbation theory on a 3×3×3 mesh, with the cells as VASP had relaxed them. The ions' part of κ is VASP's, with Born charges from a finite field at one k-point. The spectrum is VASP's, of independent electrons on a 3×3×3 mesh, with the empty bands raised by HSE06's shift. Tauc's line is fitted where α is 30,000 to 200,000 per cm, and no gap is given where it ends well below the cells' lowest transitions. The index is at 633 nm, from our DFT code's ε∞, with that spectrum's dispersion.", "check_against_measurements": {"summary": "Against measurements on dense films and bulk glasses of oxides and oxynitrides, this method's mean error, and its root-mean-square error in a change, were: density 1% low and 5% (45 cases); Young's modulus 18% low and 21% (29 cases); index 1% high and 3% (34 cases); dielectric constant κ 3% low and 37% (76 cases); Tauc gap 13% low and 23% (31 cases, and 1 with no value). Over amorphous materials of all sorts, they were 1% high and 2% for 50 bond lengths, and 1% high and 13% for 53 coordination numbers. No formation energy or thermal conductivity was compared. Those cases had ε∞ from VASP's finite field at one k-point, so the index and κ with our DFT code's ε∞ haven't been compared with measurements.", "properties": {"density": {"bar": "met", "least_change_taken_as_resolved": "12%"}, "Young's modulus": {"bar": "missed, with an error in a change of 21% (23% among films), against a bar of 11% and 64% for predicting no change", "least_change_taken_as_resolved": "26%"}, "refractive index": {"bar": "missed, with an error in a change of 4.1% among films, against a bar of 3.5% and 19% for predicting no change", "least_change_taken_as_resolved": "7%"}, "dielectric constant κ": {"bar": "missed, with an error in a change of 37% (45% among films), against a bar of 15% and 90% for predicting no change", "least_change_taken_as_resolved": "57%"}, "mean bond length": {"bar": "missed, with an error in a change of 2.7% among films, against a bar of 2% and 22% for predicting no change", "least_change_taken_as_resolved": "4%"}, "mean coordination number": {"bar": "missed, with an error in a change of 13% (15% among films), against a bar of 10% and 69% for predicting no change", "least_change_taken_as_resolved": "17%"}}}, "atoms_in_the_cell": {"Ga": 4, "O": 66, "Si": 8, "Sn": 22}, "density_g_per_cm3": 5.476, "youngs_modulus_gpa": 106.524, "mean_coordination": 5.176, "mean_bond_length_angstrom": 1.964, "formation_energy_ev_per_atom": -2.019, "static_dielectric_constant": 12.129, "refractive_index": 1.957, "tauc_gap_ev": 2.877, "bulk_modulus_gpa": 96.392, "shear_modulus_gpa": 40.478, "electronic_dielectric_constant": 3.693, "hse06_gap_between_levels_at_gamma_ev": 2.717, "failures": [], "structure_from_the_learned_potential": {"cubic_cell_side_angstrom": 10.841, "positions_angstrom": {"Ga": [[6.736, 5.796, 9.582], [3.554, 4.486, 2.335], [6.216, 2.416, 2.164], [5.288, 0.019, 4.286]], "O": [[7.408, 10.044, 0.703], [7.702, 7.773, 1.927], [4.826, 8.713, 1.878], [10.698, 0.874, 4.377], [6.681, 9.76, 4.186], [3.369, 0.284, 7.433], [5.947, 1.946, 0.356], [5.83, 4.0, 9.198], [8.852, 2.511, 10.227], [10.75, 3.436, 0.791], [9.085, 2.348, 5.559], [3.769, 9.775, 4.345], [4.756, 10.06, 9.955], [5.929, 7.347, 10.45], [10.574, 6.556, 3.965], [1.481, 1.794, 9.967], [3.481, 0.561, 0.801], [3.1, 7.138, 10.072], [8.678, 5.371, 9.778], [6.917, 1.659, 8.746], [8.331, 3.64, 7.798], [4.286, 2.051, 9.17], [4.042, 6.168, 1.904], [2.529, 7.028, 4.098], [9.267, 9.08, 4.024], [1.793, 8.224, 1.332], [9.374, 0.862, 2.082], [5.509, 0.733, 2.573], [2.797, 4.539, 8.876], [2.174, 9.636, 9.388], [7.573, 6.524, 7.975], [5.007, 1.25, 5.563], [5.096, 3.713, 2.961], [1.389, 9.541, 3.751], [0.63, 3.601, 6.079], [6.994, 2.403, 4.04], [9.912, 9.007, 1.445], [5.879, 4.857, 6.221], [10.166, 10.584, 10.177], [8.29, 10.341, 6.158], [9.578, 1.31, 8.091], [0.242, 4.338, 9.019], [1.034, 0.895, 1.638], [3.527, 3.081, 6.709], [5.479, 8.776, 7.591], [0.492, 7.504, 9.844], [0.639, 10.456, 6.937], [7.734, 7.7, 5.378], [9.925, 8.509, 7.746], [9.421, 5.627, 1.879], [2.268, 1.262, 5.555], [4.753, 7.139, 5.325], [6.683, 6.023, 3.353], [1.434, 5.67, 0.754], [2.864, 5.673, 6.451], [7.976, 3.138, 1.97], [2.068, 4.425, 3.448], [5.037, 6.295, 8.255], [8.4, 4.92, 4.786], [10.359, 5.86, 7.081], [8.603, 8.053, 10.219], [10.584, 3.451, 3.477], [2.813, 3.173, 1.049], [2.824, 1.827, 3.191], [6.759, 5.122, 0.582], [2.484, 8.245, 6.473]], "Si": [[8.446, 8.788, 0.775], [8.424, 2.274, 8.64], [7.968, 9.306, 4.982], [1.731, 7.219, 0.062], [3.168, 7.056, 5.583], [3.693, 1.516, 6.414], [2.535, 1.573, 1.638], [5.778, 2.393, 9.645]], "Sn": [[0.296, 9.478, 8.895], [5.914, 6.758, 1.559], [1.371, 2.62, 4.357], [3.046, 8.457, 2.851], [2.164, 10.015, 5.657], [10.566, 10.183, 2.861], [6.197, 7.154, 6.678], [6.439, 4.321, 4.42], [4.547, 8.162, 9.214], [9.871, 0.612, 6.297], [3.119, 0.499, 9.513], [10.446, 1.422, 0.242], [8.974, 2.236, 3.515], [1.56, 3.839, 10.382], [5.498, 10.439, 0.935], [9.435, 6.919, 8.775], [4.475, 4.484, 7.7], [8.63, 6.779, 3.558], [9.448, 4.213, 6.308], [1.317, 4.93, 7.475], [8.724, 4.301, 0.555], [0.403, 5.268, 2.621]]}}, "structure_relaxed_by_dft": {"cubic_cell_side_angstrom": 10.815, "positions_angstrom": {"Ga": [[6.741, 5.769, 9.564], [3.547, 4.464, 2.316], [6.214, 2.41, 2.154], [5.291, 0.069, 4.295]], "O": [[7.399, 10.042, 0.7], [7.682, 7.762, 1.921], [4.812, 8.696, 1.862], [10.688, 0.885, 4.358], [6.666, 9.753, 4.201], [3.373, 0.271, 7.411], [5.944, 1.928, 0.349], [5.818, 4.0, 9.179], [8.784, 2.505, 10.208], [10.719, 3.392, 0.768], [9.076, 2.35, 5.545], [3.781, 9.766, 4.355], [4.768, 10.045, 9.91], [5.907, 7.322, 10.407], [10.533, 6.576, 4.042], [1.485, 1.757, 9.941], [3.467, 0.523, 0.803], [3.101, 7.121, 10.059], [8.704, 5.357, 9.751], [6.883, 1.643, 8.7], [8.259, 3.639, 7.77], [4.259, 2.065, 9.156], [4.03, 6.152, 1.888], [2.493, 7.008, 4.065], [9.26, 9.102, 4.02], [1.777, 8.188, 1.35], [9.34, 0.874, 2.069], [5.487, 0.735, 2.564], [2.786, 4.578, 8.899], [2.189, 9.586, 9.344], [7.547, 6.493, 7.935], [4.994, 1.328, 5.557], [5.078, 3.685, 2.965], [1.394, 9.533, 3.742], [0.625, 3.604, 6.038], [6.986, 2.367, 4.039], [9.901, 8.973, 1.44], [5.831, 4.824, 6.203], [10.138, 10.533, 10.132], [8.285, 10.325, 6.176], [9.58, 1.347, 8.072], [0.23, 4.175, 8.945], [1.017, 0.855, 1.618], [3.454, 3.085, 6.747], [5.473, 8.778, 7.549], [0.496, 7.452, 9.808], [0.644, 10.43, 6.923], [7.725, 7.686, 5.357], [9.91, 8.479, 7.687], [9.447, 5.643, 1.898], [2.252, 1.266, 5.554], [4.726, 7.108, 5.281], [6.661, 5.986, 3.34], [1.43, 5.637, 0.767], [2.838, 5.644, 6.422], [7.965, 3.173, 1.985], [2.093, 4.412, 3.479], [4.986, 6.304, 8.198], [8.377, 4.898, 4.781], [10.347, 5.848, 7.091], [8.573, 8.044, 10.178], [10.576, 3.468, 3.435], [2.801, 3.141, 1.051], [2.804, 1.795, 3.19], [6.77, 5.11, 0.59], [2.48, 8.215, 6.465]], "Si": [[8.43, 8.776, 0.767], [8.388, 2.273, 8.616], [7.964, 9.302, 4.985], [1.728, 7.185, 0.072], [3.14, 7.022, 5.557], [3.669, 1.529, 6.413], [2.519, 1.541, 1.635], [5.764, 2.387, 9.616]], "Sn": [[0.307, 9.434, 8.853], [5.9, 6.742, 1.548], [1.358, 2.608, 4.342], [3.046, 8.463, 2.852], [2.171, 9.991, 5.648], [10.552, 10.175, 2.837], [6.165, 7.142, 6.64], [6.421, 4.287, 4.417], [4.527, 8.151, 9.17], [9.861, 0.626, 6.284], [3.114, 0.487, 9.485], [10.393, 1.407, 0.217], [8.968, 2.256, 3.502], [1.55, 3.802, 10.354], [5.49, 10.419, 0.928], [9.399, 6.915, 8.74], [4.45, 4.48, 7.699], [8.596, 6.765, 3.557], [9.418, 4.209, 6.314], [1.316, 4.883, 7.461], [8.746, 4.31, 0.569], [0.452, 5.333, 2.694]]}}, "run_times": ["r²SCAN response to a field in our DFT code, 4 runs (97 to 100 atoms): 27 to 33 s each on one H100."]}